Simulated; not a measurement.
{"formula": "Na4Sn3F10", "space_group": "C2/c", "property": "Bader charges", "method": {"name": "r²SCAN, with Bader's analysis of the density", "program": "our DFT code", "known_error": "In our tests on over 100 crystals, our DFT code's and VASP's mean charges of an element differed by 0.01 e in the median, and by about 0.3 e at most, in perchlorates, where our DFT code's match a calculation with all the electrons."}, "notes": ["A Bader charge is not an oxidation state: in a salt it's usually smaller, and in an alloy it also counts how the atoms share the space.", "Our own script averages the atoms' charges, and gives any maximum of the density on a bond between two like atoms of a non-metal or metalloid to those atoms.", "The values leave out spin–orbit coupling.", "The remaining notes are on the crystal's structure and ground state.", "The gap of a halide in r²SCAN is typically 25 to 35% too narrow, by our tests."], "caution": "The crystal's structure or ground state is in some doubt; see the notes after the results.", "values": {"mean_charges_e": {"Na": 0.91, "Sn": 1.52, "F": -0.82}, "mean_basin_volumes_Å3": {"Na": 8.1, "Sn": 29.7, "F": 16.1}}, "structure": {"cell": {"a": 12.001, "b": 18.049, "c": 5.403, "beta": 91.77}, "sites": [["Na", "4e", 0, 0.0471, 0.25], ["Na", "4e", 0, 0.8442, 0.25], ["Na", "8f", 0.1713, 0.2291, 0.2498], ["Sn", "4e", 0, 0.657, 0.25], ["Sn", "8f", 0.2488, 0.0809, 0.8347], ["F", "8f", 0.036, 0.2587, 0.515], ["F", "8f", 0.1045, 0.0491, 0.614], ["F", "8f", 0.122, 0.122, 0.0499], ["F", "8f", 0.1693, 0.3195, 0.9349], ["F", "8f", 0.2328, 0.1703, 0.6075]], "relaxed_in": "r²SCAN", "starting_structure": "a measured one from the Crystallography Open Database"}, "ground_state": {"method": "r²SCAN", "program": "our DFT code", "energy_above_hull_meV_per_atom": 0, "magnetic_order": "none"}, "notes_on_the_results": {"notes": ["The basins leave out 3% of the cell, where the density is under 0.001 electrons per bohr³.", "The remaining notes are on the crystal's structure and ground state.", "Its volume ends 5% smaller than in the measured structure from which it began, which is beyond the usual error."]}, "run_times": {"this_property": ["Our DFT code, r²SCAN single point with Bader charges (34 atoms, 72 k-points): 21 s on 16 vCPUs (AMD EPYC)."]}}